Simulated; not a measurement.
{"formula": "BaZn2Ga6", "space_group": "P4/mmm", "property": "electric field gradients and quadrupole couplings", "method": {"name": "r²SCAN", "program": "dft", "known_error": "In our tests on 74 crystals, 83 quadrupole couplings of various elements lay typically 10% from the measured ones, and within 25% four times in five, though small ones can be far off."}, "notes": ["The gradients are for atoms at rest. Vzz is the tensor's principal value of largest size. A coupling is the size of eQVzz/h, for the isotope's tabulated quadrupole moment Q (Stone, IAEA, INDC(NDS)-0833, 2021). A site's number counts its element's sites in the structure's order."], "caution": "Some of these results are doubtful; see the notes after them.", "values": {"sites": {"Ba": {"Vzz_1e21_V_per_m2": -0.83, "asymmetry": 0.0, "isotope": "137Ba", "quadrupole_coupling_size_MHz": 4.73, "highest_NQR_line_MHz": 2.36}, "Zn": {"Vzz_1e21_V_per_m2": -3.73, "asymmetry": 0.0, "isotope": "67Zn", "quadrupole_coupling_size_MHz": 11.0, "highest_NQR_line_MHz": 3.3}, "Ga1": {"Vzz_1e21_V_per_m2": -3.26, "asymmetry": 0.0, "Vzz_axis": "along c", "isotope": "69Ga", "quadrupole_coupling_size_MHz": 13.5, "highest_NQR_line_MHz": 6.75}, "Ga2": {"Vzz_1e21_V_per_m2": -4.0, "asymmetry": 0.0, "Vzz_axis": "along c (towards a neighbouring Zn)", "isotope": "69Ga", "quadrupole_coupling_size_MHz": 16.5, "highest_NQR_line_MHz": 8.27}, "Ga3": {"Vzz_1e21_V_per_m2": -5.01, "asymmetry": 0.62, "Vzz_axis": "along c (towards a neighbouring Ga)", "isotope": "69Ga", "quadrupole_coupling_size_MHz": 20.7, "highest_NQR_line_MHz": 11.0}}}, "structure": {"cell": {"a": 4.82, "c": 7.819}, "sites": [["Ba", "1a", 0, 0, 0], ["Zn", "2h", 0.5, 0.5, 0.1589], ["Ga", "1b", 0, 0, 0.5], ["Ga", "1d", 0.5, 0.5, 0.5], ["Ga", "4i", 0, 0.5, 0.3216]], "relaxed_in": "r²SCAN", "starting_structure": "a calculated one from the Alexandria database"}, "ground_state": {"method": "r²SCAN", "program": "dft", "energy_above_hull_meV_per_atom": 108, "magnetic_order": "none"}, "notes_on_the_results": {"notes": ["By Löwdin's projections, Ga1's p orbital along the axis of Vzz holds 0.71 electrons, and the two across it 0.61 each on average; Ga2's p orbital along the axis of Vzz holds 0.80 electrons, and the two across it 0.58 each on average; Ga3's p orbital along the axis of Vzz holds 0.80 electrons, and the two across it 0.66 each on average. These counts move charge from anions to cations, so they compare only between sites with like neighbours, and to about 0.03 electron. In our tests such counts followed large changes of a gradient, but not always those of about 10%.", "At Ba and Zn, a coarser mesh of k-points may change the gradient by up to a quarter, or by 0.04 × 10²¹ V/m² where it is small."]}, "run_times": {"this_property": ["r²SCAN single point with electric field gradients (9 atoms, 2,268 k-points): 14 s on 16 vCPUs (AMD EPYC).", "r²SCAN single point with electric field gradients (9 atoms, 1,000 k-points): 24 s on 4 vCPUs (AMD EPYC).", "r²SCAN single point (9 atoms, 500 k-points): 22 s on 4 vCPUs (AMD EPYC).", "Together these used 6.8 vCPU-minutes."]}}